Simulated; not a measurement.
{"formula": "ZrCrAl6", "space_group": "P4/mmm", "property": "electric field gradients and quadrupole couplings", "method": {"name": "r²SCAN", "program": "dft", "known_error": "In our tests on 74 crystals, none a known magnet or with a U, 83 quadrupole couplings lay typically 10% from the measured ones, but small ones can be far off, and in four salts with nearly degenerate d orbitals Fe's Mössbauer splittings were mostly 1.6 to 3 times too large."}, "notes": ["The gradients are for atoms at rest. Vzz is the tensor's principal value of largest size. A coupling is the size of eQVzz/h, for the isotope's tabulated quadrupole moment Q (Stone, IAEA, INDC(NDS)-0833, 2021). A site's number counts its element's sites in the structure's order.", "The gradients are those of the magnetic state, whose order, uneven filling of the orbitals or slight distortion can give a site a gradient or an asymmetry that the structure's symmetry forbids. Where it makes a site's atoms differ, the largest is given. An NQR line leaves out the hyperfine field of that order, which would split it.", "The remaining notes are on the crystal's structure and ground state.", "r²SCAN puts the magnetic metals Cr, Fe and Co too low in energy beside many of their compounds, so one that has been made can seem unstable, most of all where that element is among its competing phases.", "r²SCAN can give a metal moments that are too large, or that the real one lacks, and can choose the wrong order."], "caution": "Some of these results are doubtful; see the notes after them.", "values": {"sites": {"Zr": {"Vzz_1e21_V_per_m2": -2.78, "asymmetry": 0.0, "isotope": "91Zr", "quadrupole_coupling_size_MHz": 11.8, "highest_NQR_line_MHz": 3.54}, "Cr": {"Vzz_1e21_V_per_m2": -2.38, "asymmetry": 0.0, "isotope": "53Cr", "quadrupole_coupling_size_MHz": 8.65, "highest_NQR_line_MHz": 4.32}, "Al1": {"Vzz_1e21_V_per_m2": 2.57, "asymmetry": 0.0, "Vzz_axis": "along c", "isotope": "27Al", "quadrupole_coupling_size_MHz": 9.11, "highest_NQR_line_MHz": 2.73}, "Al2": {"Vzz_1e21_V_per_m2": 3.77, "asymmetry": 0.0, "Vzz_axis": "along c", "isotope": "27Al", "quadrupole_coupling_size_MHz": 13.4, "highest_NQR_line_MHz": 4.01}, "Al3": {"Vzz_1e21_V_per_m2": -1.04, "asymmetry": 0.39, "Vzz_axis": "along c", "isotope": "27Al", "quadrupole_coupling_size_MHz": 3.7, "highest_NQR_line_MHz": 1.08}}}, "structure": {"cell": {"a": 3.897, "c": 8.471}, "sites": [["Zr", "1a", 0, 0, 0], ["Cr", "1d", 0.5, 0.5, 0.5], ["Al", "1b", 0, 0, 0.5], ["Al", "1c", 0.5, 0.5, 0], ["Al", "4i", 0, 0.5, 0.2634]], "relaxed_in": "r²SCAN", "starting_structure": "a guess, made by putting other elements into a structure that a learned potential had relaxed, and scaling its cell"}, "ground_state": {"method": "r²SCAN", "program": "dft", "energy_above_hull_meV_per_atom": 29, "magnetic_order": "ferromagnetic", "kind_of_order_is_decided_in_this_method": false}, "notes_on_the_results": {"notes": ["By Löwdin's projections, Al1's p orbital along the axis of Vzz holds 0.58 electrons, and the two across it 0.76 each on average; Al2's p orbital along the axis of Vzz holds 0.54 electrons, and the two across it 0.75 each on average; Al3's p orbital along the axis of Vzz holds 0.82 electrons, and the two across it 0.72 each on average. These counts move charge from anions to cations, so they compare only between sites with like neighbours, and to about 0.03 electron. In our tests such counts followed large changes of a gradient, but not always those of about 10%.", "At Zr and Cr, a coarser mesh of k-points may change the gradient by up to a quarter, or by 0.04 × 10²¹ V/m² where it is small.", "The remaining notes are on the crystal's structure and ground state.", "The magnetic order is undecided, since the lowest states are too close to rank with confidence."]}, "run_times": {"this_property": ["r²SCAN single point with electric field gradients, 2 runs (8 atoms, spin-polarised): 19 s (1,440 k-points) and 34 s (3,072 k-points) on 16 vCPUs (AMD EPYC).", "r²SCAN single point (8 atoms, 648 k-points, spin-polarised): 29 s on 4 vCPUs (AMD EPYC).", "Together these used 16 vCPU-minutes."]}}